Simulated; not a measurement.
{"formula": "C12H24MnN10O8", "space_group": "P-1", "property": "electric field gradients and quadrupole couplings", "method": {"name": "r²SCAN+rVV10", "program": "dft", "known_error": "In our tests on 74 crystals, none a known magnet or with a U, 83 quadrupole couplings lay typically 10% from the measured ones, but small ones can be far off, and in four salts with nearly degenerate d orbitals Fe's Mössbauer splittings were mostly 1.6 to 3 times too large."}, "notes": ["The gradients are for atoms at rest. Vzz is the tensor's principal value of largest size. A coupling is the size of eQVzz/h, for the isotope's tabulated quadrupole moment Q (Stone, IAEA, INDC(NDS)-0833, 2021). A site's number counts its element's sites in the structure's order.", "The gradients are those of the magnetic state, whose order, uneven filling of the orbitals or slight distortion can give a site a gradient or an asymmetry that the structure's symmetry forbids. Where it makes a site's atoms differ, the largest is given. An NQR line leaves out the hyperfine field of that order, which would split it.", "Our tests had no ²H, and no ¹⁴N in a molecule. Where water or a CH₃, NH₃ or NH₄ group turns, a measured coupling is an average, and can be far smaller.", "The remaining notes are on the crystal's structure and ground state.", "Without a U, the gap in r²SCAN+rVV10 of a compound with moments on an open d shell can be several times too narrow.", "r²SCAN+rVV10 can choose the wrong magnetic order, or give one to a crystal that really has none."], "caution": "Some of these results are doubtful; see the notes after them.", "structure": {"cell": {"a": 7.922, "b": 8.59, "c": 8.565, "alpha": 83.45, "beta": 65.72, "gamma": 71.03}, "sites": [["Mn", "1a", 0, 0, 0], ["C", "2i", 0.0001, 0.1587, 0.3042], ["C", "2i", 0.0415, 0.7785, 0.537], ["C", "2i", 0.0946, 0.2923, 0.4786], ["C", "2i", 0.2109, 0.7896, 0.4004], ["C", "2i", 0.2756, 0.9198, 0.5936], ["C", "2i", 0.3296, 0.8603, 0.4305], ["O", "2i", 0.0919, 0.7443, 0.0487], ["O", "2i", 0.2991, 1.0017, 0.9381], ["O", "2i", 0.3503, 0.5101, 0.8028], ["O", "2i", 0.4153, 0.2464, 0.0001], ["N", "2i", 0.0892, 0.3377, 0.6252], ["N", "2i", 0.1115, 0.912, 0.7247], ["N", "2i", 0.2408, 0.3936, 0.5799], ["N", "2i", 0.2466, 0.3194, 0.3452], ["N", "2i", 0.3341, 0.3829, 0.4129], ["H", "2i", 0.0356, 0.6973, 0.1629], ["H", "2i", 0.1304, 0.1646, 0.1957], ["H", "2i", 0.18, 0.6568, 0.9615], ["H", "2i", 0.249, 0.7437, 0.2737], ["H", "2i", 0.3054, 0.4731, 0.7254], ["H", "2i", 0.3348, 0.0959, 0.9561], ["H", "2i", 0.3642, 0.975, 0.6233], ["H", "2i", 0.3477, 0.286, 0.1215], ["H", "2i", 0.3839, 0.9041, 0.9703], ["H", "2i", 0.4005, 0.3442, 0.9282], ["H", "2i", 0.463, 0.8698, 0.328], ["H", "2i", 0.4606, 0.5491, 0.7256]], "relaxed_in": "r²SCAN+rVV10", "starting_structure": "a measured one from the Crystallography Open Database"}, "values": {"sites": {"Mn": {"Vzz_1e21_V_per_m2": -2.31, "asymmetry": 0.62, "Vzz_axis": "at 29° to its shortest bond (to O)", "isotope": "55Mn", "quadrupole_coupling_size_MHz": 18.5, "highest_NQR_line_MHz": 5.2}, "C1": {"Vzz_1e21_V_per_m2": 3.02, "asymmetry": 0.7}, "C2": {"Vzz_1e21_V_per_m2": 2.35, "asymmetry": 0.61}, "C3": {"Vzz_1e21_V_per_m2": -1.41, "asymmetry": 0.77}, "C4": {"Vzz_1e21_V_per_m2": 3.76, "asymmetry": 0.1}, "C5": {"Vzz_1e21_V_per_m2": 2.97, "asymmetry": 0.77}, "C6": {"Vzz_1e21_V_per_m2": 2.95, "asymmetry": 0.04}, "O1": {"Vzz_1e21_V_per_m2": -12.9, "asymmetry": 0.7, "isotope": "17O", "quadrupole_coupling_size_MHz": 8.01, "highest_NQR_line_MHz": 2.22}, "O2": {"Vzz_1e21_V_per_m2": -13.1, "asymmetry": 0.75, "isotope": "17O", "quadrupole_coupling_size_MHz": 8.12, "highest_NQR_line_MHz": 2.24}, "O3": {"Vzz_1e21_V_per_m2": -11.6, "asymmetry": 0.82, "isotope": "17O", "quadrupole_coupling_size_MHz": 7.19, "highest_NQR_line_MHz": 1.96}, "O4": {"Vzz_1e21_V_per_m2": -11.5, "asymmetry": 0.85, "isotope": "17O", "quadrupole_coupling_size_MHz": 7.11, "highest_NQR_line_MHz": 1.93}, "N1": {"Vzz_1e21_V_per_m2": -7.67, "asymmetry": 0.53, "isotope": "14N", "quadrupole_coupling_size_MHz": 3.79, "highest_NQR_line_MHz": 3.34}, "N2": {"Vzz_1e21_V_per_m2": -7.74, "asymmetry": 0.23, "isotope": "14N", "quadrupole_coupling_size_MHz": 3.82, "highest_NQR_line_MHz": 3.09}, "N3": {"Vzz_1e21_V_per_m2": -8.1, "asymmetry": 0.65, "isotope": "14N", "quadrupole_coupling_size_MHz": 4.0, "highest_NQR_line_MHz": 3.65}, "N4": {"Vzz_1e21_V_per_m2": -7.6, "asymmetry": 0.53, "isotope": "14N", "quadrupole_coupling_size_MHz": 3.76, "highest_NQR_line_MHz": 3.32}, "N5": {"Vzz_1e21_V_per_m2": -8.22, "asymmetry": 0.59, "isotope": "14N", "quadrupole_coupling_size_MHz": 4.06, "highest_NQR_line_MHz": 3.65}, "H1": {"Vzz_1e21_V_per_m2": 2.85, "asymmetry": 0.14, "isotope": "2H", "quadrupole_coupling_size_MHz": 0.197, "highest_NQR_line_MHz": 0.154}, "H2": {"Vzz_1e21_V_per_m2": 2.86, "asymmetry": 0.08, "isotope": "2H", "quadrupole_coupling_size_MHz": 0.197, "highest_NQR_line_MHz": 0.152}, "H3": {"Vzz_1e21_V_per_m2": 3.22, "asymmetry": 0.13, "isotope": "2H", "quadrupole_coupling_size_MHz": 0.222, "highest_NQR_line_MHz": 0.174}, "H4": {"Vzz_1e21_V_per_m2": 2.8, "asymmetry": 0.04, "isotope": "2H", "quadrupole_coupling_size_MHz": 0.193, "highest_NQR_line_MHz": 0.147}, "H5": {"Vzz_1e21_V_per_m2": 3.02, "asymmetry": 0.13, "isotope": "2H", "quadrupole_coupling_size_MHz": 0.209, "highest_NQR_line_MHz": 0.164}, "H6": {"Vzz_1e21_V_per_m2": 3.16, "asymmetry": 0.11, "isotope": "2H", "quadrupole_coupling_size_MHz": 0.218, "highest_NQR_line_MHz": 0.17}, "H7": {"Vzz_1e21_V_per_m2": 2.84, "asymmetry": 0.07, "isotope": "2H", "quadrupole_coupling_size_MHz": 0.196, "highest_NQR_line_MHz": 0.151}, "H8": {"Vzz_1e21_V_per_m2": 2.86, "asymmetry": 0.11, "isotope": "2H", "quadrupole_coupling_size_MHz": 0.198, "highest_NQR_line_MHz": 0.154}, "H9": {"Vzz_1e21_V_per_m2": 3.37, "asymmetry": 0.12, "isotope": "2H", "quadrupole_coupling_size_MHz": 0.233, "highest_NQR_line_MHz": 0.182}, "H10": {"Vzz_1e21_V_per_m2": 3.09, "asymmetry": 0.12, "isotope": "2H", "quadrupole_coupling_size_MHz": 0.214, "highest_NQR_line_MHz": 0.166}, "H11": {"Vzz_1e21_V_per_m2": 2.87, "asymmetry": 0.07, "isotope": "2H", "quadrupole_coupling_size_MHz": 0.198, "highest_NQR_line_MHz": 0.152}, "H12": {"Vzz_1e21_V_per_m2": 3.06, "asymmetry": 0.13, "isotope": "2H", "quadrupole_coupling_size_MHz": 0.212, "highest_NQR_line_MHz": 0.166}}}, "ground_state": {"method": "r²SCAN+rVV10", "program": "dft", "energy_above_hull_meV_per_atom": 184, "magnetic_order": "ferromagnetic", "kind_of_order_is_decided_in_this_method": false}, "notes_on_the_results": {"notes": ["By Löwdin's projections, Mn's d orbitals hold 5.22 electrons, and dxy + dx²−y² − (dxz + dyz)/2 − dz² is 0.00, with z along the axis of Vzz. These counts move charge from anions to cations, so they compare only between sites with like neighbours, and to about 0.03 electron. A positive imbalance makes Vzz more positive, but uneven p orbitals, which aren't counted, often outweigh it.", "Where the asymmetry is near 1, Vzz's sign and axis say little.", "The remaining notes are on the crystal's structure and ground state.", "Its volume ends 6% smaller than in the measured structure from which it began. The calculation leaves out thermal and zero-point expansion.", "The magnetic order is undecided, since the lowest states are too close to rank with confidence. The spins lie 7.9 Å or more apart and hardly couple, so they would be paramagnetic at all but the lowest temperatures."]}, "run_times": {"this_property": ["r²SCAN+rVV10 single point with electric field gradients (55 atoms, 80 k-points, spin-polarised): 69 s on 16 vCPUs (AMD EPYC).", "r²SCAN+rVV10 single point (55 atoms, 80 k-points, spin-polarised): 84 s on 16 vCPUs (AMD EPYC).", "Together these used 41 vCPU-minutes."]}}